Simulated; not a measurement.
{"material": "Mo₀.₇₅W₀.₂₅S₂ on PtSeTe", "family": "stacked monolayers of transition-metal dichalcogenides", "design": {"first": "PtSeTe", "second": "Mo0.75W0.25S2"}, "what": "The band offsets of one monolayer on another. The barrier for an electron is the second sheet's conduction edge less the first's, and for a hole the first's valence edge less the second's. Where a sheet's two faces are of different elements, the one named last faces the other sheet. A polar sheet's free structure may be given either way up. No sheet's stability was tested. Structures are Cartesian, in Å.", "method": "Each free sheet is relaxed in r²SCAN+rVV10 within its structure type, after a rough relaxation in PBEsol. Its band edges against the vacuum are HSE06's, with r²SCAN's shift by spin–orbit coupling. A slightly strained common cell, relaxed in r²SCAN+rVV10, adds the dipole that joining makes. It stands for a twisted or incommensurate stack, on which the spacing and binding depend. The sheets' mixing of states and screening of each other are left out, as are excitons, and an alloy is one ordered cell. All is in VASP, without spin polarisation.", "check_against_measurements": {"summary": "Five measured barriers for electrons, all between dichalcogenides of Mo, W or Pt, were missed by 0.07 eV on average, and the difference between two that share a sheet by 0.13 eV, against 0.29 for predicting no change. Three are differences of excitons' energies that neglect their binding, so are probably too small (Baranowski 2017, Catanzaro 2023, Zhao 2024), one is converted from a valence offset (Li 2021, with Goryca 2019's gaps), and the only one from tunnelling spectra was missed by 0.26 eV (Zhang 2025). No polar sheet, no sheet of Zr, Hf or Pd, and no gap or binding energy was checked.", "properties": {"barrier for electrons": {"bar": "missed, with only five measured junctions and four independent changes, where it asks for six of each (their error in a change was 0.13 eV, against 0.29 for predicting none)", "least_change_taken_as_resolved": "0.3 eV"}}, "failed": {"barrier for holes": "an error in a change of 1.12 eV, against a bar of 0.35 and 1.07 for predicting no change, mostly through three doubtful measurements among nine"}}, "first": {"name": "PtSeTe", "formula": "PtTeSe", "structure_type": "octahedra, like CdI₂", "edges_against_the_facing_vacuum_eV": {"r2SCAN": {"valence": -4.976, "conduction": -3.849}, "HSE06": {"valence": -5.115, "conduction": -3.682}, "HSE06_with_spin_orbit_shift": {"valence": -4.844, "conduction": -3.713}}, "edges_in_this_cell's_zone": ["Γ", "0.82 Å⁻¹ from Γ"], "gap_eV": 1.131, "least_direct_gap_eV": 1.656, "vacuum_rise_from_far_to_facing_side_eV": -0.883, "before_relaxing": {"symbols": ["Se", "Pt", "Te"], "cell": [[3.6608, 0.0, 0.0], [-1.8304, 3.170346, 0.0], [0.0, 0.0, 17.188142]], "positions": [[-0.0, 2.113564, 7.0], [0.0, 0.0, 8.444454], [1.8304, 1.056782, 10.188142]]}, "relaxed": {"symbols": ["Se", "Pt", "Te"], "cell": [[3.832608, 0.0, 0.0], [-1.916304, 3.319136, 0.0], [0.0, 0.0, 16.727501]], "positions": [[-0.0, 2.212757, 7.0], [-0.0, 0.0, 8.309944], [1.916304, 1.106379, 9.727501]]}}, "second": {"name": "Mo0.75W0.25S2", "formula": "Mo3WS8", "structure_type": "trigonal prisms, with the metals ordered in a 2×2 cell", "edges_against_the_facing_vacuum_eV": {"r2SCAN": {"valence": -6.063, "conduction": -4.268}, "HSE06": {"valence": -6.303, "conduction": -4.122}, "HSE06_with_spin_orbit_shift": {"valence": -6.196, "conduction": -4.132}}, "edges_in_this_cell's_zone": ["K", "K"], "gap_eV": 2.064, "least_direct_gap_eV": 2.064, "vacuum_rise_from_far_to_facing_side_eV": 0.0, "before_relaxing": {"symbols": ["S", "Mo", "S", "S", "Mo", "S", "S", "Mo", "S", "S", "W", "S"], "cell": [[6.3142, 0.0, 0.0], [-3.1571, 5.468258, 0.0], [0.0, 0.0, 17.153204]], "positions": [[-0.0, 1.822753, 7.0], [0.0, 0.0, 8.576602], [-0.0, 1.822753, 10.153204], [-1.57855, 4.556881, 7.0], [-1.57855, 2.734129, 8.576602], [-1.57855, 4.556881, 10.153204], [3.1571, 1.822753, 7.0], [3.1571, 0.0, 8.576602], [3.1571, 1.822753, 10.153204], [1.57855, 4.556881, 7.0], [1.57855, 2.734129, 8.576602], [1.57855, 4.556881, 10.153204]]}, "relaxed": {"symbols": ["S", "Mo", "S", "S", "Mo", "S", "S", "Mo", "S", "S", "W", "S"], "cell": [[6.349669, 0.0, 0.0], [-3.174834, 5.498974, 0.0], [0.0, 0.0, 17.115936]], "positions": [[0.002438, 1.834399, 7.001207], [-3.170105, 5.496244, 8.557968], [0.002438, 1.834399, 10.114729], [-1.587417, 4.582479, 7.0], [-1.587417, 2.754948, 8.557968], [-1.587417, 4.582479, 10.115936], [3.172396, 1.834399, 7.001207], [-0.00473, 5.496244, 8.557968], [3.172396, 1.834399, 10.114729], [1.587417, 4.579663, 7.001207], [1.587417, 2.749487, 8.557968], [1.587417, 4.579663, 10.114729]]}}, "alignment": "type II, with electrons in Mo₀.₇₅W₀.₂₅S₂ and holes in PtSeTe, 0.82 eV apart", "barriers_from_first_into_second_eV": {"electron": -0.315, "hole": 1.248}, "stack": {"principal_strains": [[0.0028, 0.0028], [-0.0028, -0.0028]], "spacing_A": 3.61, "rigid_binding_meV_per_A2": 16.04, "rise_of_second_sheet_by_the_dipole_eV": 0.104, "before_relaxing": {"symbols": ["Se", "Pt", "Te", "Se", "Pt", "Te", "Se", "Pt", "Te", "Se", "Pt", "Te", "Se", "Pt", "Te", "Se", "Pt", "Te", "Se", "Pt", "Te", "Se", "Pt", "Te", "Se", "Pt", "Te", "Se", "Pt", "Te", "Se", "Pt", "Te", "Se", "Pt", "Te", "Se", "Pt", "Te", "Se", "Pt", "Te", "Se", "Pt", "Te", "Se", "Pt", "Te", "Se", "Pt", "Te", "Se", "Pt", "Te", "Se", "Pt", "Te", "S", "Mo", "S", "S", "Mo", "S", "S", "Mo", "S", "S", "W", "S", "S", "Mo", "S", "S", "Mo", "S", "S", "Mo", "S", "S", "W", "S", "S", "Mo", "S", "S", "Mo", "S", "S", "Mo", "S", "S", "W", "S", "S", "Mo", "S", "S", "Mo", "S", "S", "Mo", "S", "S", "W", "S", "S", "Mo", "S", "S", "Mo", "S", "S", "Mo", "S", "S", "W", "S", "S", "Mo", "S", "S", "Mo", "S", "S", "Mo", "S", "S", "W", "S", "S", "Mo", "S", "S", "Mo", "S", "S", "Mo", "S", "S", "W", "S"], "cell": [[16.752864, 0.0, 0.0], [8.376432, 14.508404, 0.0], [0.0, 0.0, 23.335437]], "positions": [[14.989405, 4.072535, 7.0], [17.193729, 3.818001, 8.309944], [16.311999, 5.854268, 9.727501], [11.462486, 2.545334, 7.0], [13.66681, 2.290801, 8.309944], [12.78508, 4.327068, 9.727501], [7.935567, 1.018134, 7.0], [10.139891, 0.7636, 8.309944], [9.258161, 2.799868, 9.727501], [18.957188, 9.417736, 7.0], [21.161512, 9.163203, 8.309944], [20.279782, 11.19947, 9.727501], [15.43027, 7.890536, 7.0], [17.634594, 7.636002, 8.309944], [16.752864, 9.67227, 9.727501], [11.903351, 6.363335, 7.0], [14.107675, 6.108802, 8.309944], [13.225945, 8.145069, 9.727501], [8.376432, 4.836135, 7.0], [10.580756, 4.581601, 8.309944], [9.699026, 6.617869, 9.727501], [4.849514, 3.308934, 7.0], [7.053837, 3.054401, 8.309944], [6.172107, 5.090668, 9.727501], [1.322595, 1.781734, 7.0], [3.526919, 1.5272, 8.309944], [2.645189, 3.563468, 9.727501], [14.54854, 0.254533, 7.0], [0.0, 0.0, 8.309944], [15.871134, 2.036267, 9.727501], [19.398053, 13.235737, 7.0], [21.602377, 12.981204, 8.309944], [12.344215, 0.509067, 9.727501], [15.871135, 11.708537, 7.0], [18.075458, 11.454003, 8.309944], [17.193728, 13.490271, 9.727501], [12.344216, 10.181336, 7.0], [14.54854, 9.926803, 8.309944], [13.66681, 11.96307, 9.727501], [8.817297, 8.654136, 7.0], [11.021621, 8.399603, 8.309944], [10.139891, 10.43587, 9.727501], [5.290378, 7.126935, 7.0], [7.494702, 6.872402, 8.309944], [6.612972, 8.908669, 9.727501], [18.516324, 5.599735, 7.0], [3.967784, 5.345202, 8.309944], [19.838917, 7.381469, 9.727501], [12.785081, 13.999338, 7.0], [14.989404, 13.744804, 8.309944], [5.731243, 1.272667, 9.727501], [9.258162, 12.472137, 7.0], [11.462486, 12.217604, 8.309944], [10.580756, 14.253871, 9.727501], [22.484107, 10.944937, 7.0], [7.935567, 10.690403, 8.309944], [23.806701, 12.726671, 9.727501], [20.05169, 8.805424, 16.33423], [5.092968, 4.319374, 14.777469], [20.05169, 8.805424, 13.220708], [3.899899, 5.697011, 16.335437], [4.496433, 7.419056, 14.777469], [3.899899, 5.697011, 13.219501], [17.064702, 9.840147, 16.33423], [18.863162, 5.352601, 14.777469], [17.064702, 9.840147, 13.220708], [17.6621, 6.735978, 16.33423], [18.259497, 8.460517, 14.777469], [17.6621, 6.735978, 13.220708], [14.068524, 10.878054, 16.33423], [15.862666, 6.392004, 14.777469], [14.068524, 10.878054, 13.220708], [14.669598, 7.76964, 16.335437], [15.266132, 9.491686, 14.777469], [14.669598, 7.76964, 13.219501], [11.081537, 11.912776, 16.33423], [12.879996, 7.425231, 14.777469], [11.081537, 11.912776, 13.220708], [11.678934, 8.808608, 16.33423], [12.276332, 10.533146, 14.777469], [11.678934, 8.808608, 13.220708], [15.265158, 4.660166, 16.33423], [17.059299, 0.174116, 14.777469], [15.265158, 4.660166, 13.220708], [15.866231, 1.551752, 16.335437], [16.462765, 3.273798, 14.777469], [15.866231, 1.551752, 13.219501], [12.27817, 5.694889, 16.33423], [14.07663, 1.207343, 14.777469], [12.27817, 5.694889, 13.220708], [12.875568, 2.59072, 16.33423], [13.472965, 4.315258, 14.777469], [12.875568, 2.59072, 13.220708], [9.281992, 6.732795, 16.33423], [11.076133, 2.246745, 14.777469], [9.281992, 6.732795, 13.220708], [9.883065, 3.624381, 16.335437], [10.479599, 5.346427, 14.777469], [9.883065, 3.624381, 13.219501], [6.295004, 7.767518, 16.33423], [8.093464, 3.279972, 14.777469], [6.295004, 7.767518, 13.220708], [6.892402, 4.663349, 16.33423], [7.489799, 6.387887, 14.777469], [6.892402, 4.663349, 13.220708], [10.478625, 0.514908, 16.33423], [20.649198, 10.537262, 14.777469], [10.478625, 0.514908, 13.220708], [19.45613, 11.914898, 16.335437], [20.052664, 13.636944, 14.777469], [19.45613, 11.914898, 13.219501], [7.491637, 1.54963, 16.33423], [17.666529, 11.570489, 14.777469], [7.491637, 1.54963, 13.220708], [16.465467, 12.953866, 16.33423], [8.686432, 0.17, 14.777469], [16.465467, 12.953866, 13.220708], [4.495459, 2.587537, 16.33423], [14.666033, 12.609891, 14.777469], [4.495459, 2.587537, 13.220708], [13.472964, 13.987527, 16.335437], [5.693067, 1.201169, 14.777469], [13.472964, 13.987527, 13.219501], [18.261335, 3.62226, 16.33423], [11.683363, 13.643118, 14.777469], [18.261335, 3.62226, 13.220708], [2.105869, 0.518091, 16.33423], [2.703267, 2.242629, 14.777469], [2.105869, 0.518091, 13.220708], [8.085359, 12.950683, 16.33423], [9.8795, 8.464633, 14.777469], [8.085359, 12.950683, 13.220708], [8.686432, 9.842269, 16.335437], [9.282966, 11.564315, 14.777469], [8.686432, 9.842269, 13.219501], [21.851235, 13.985406, 16.33423], [6.896831, 9.49786, 14.777469], [21.851235, 13.985406, 13.220708], [22.448633, 10.881237, 16.33423], [23.04603, 12.605775, 14.777469], [22.448633, 10.881237, 13.220708]]}, "relaxed": {"symbols": ["Se", "Pt", "Te", "Se", "Pt", "Te", "Se", "Pt", "Te", "Se", "Pt", "Te", "Se", "Pt", "Te", "Se", "Pt", "Te", "Se", "Pt", "Te", "Se", "Pt", "Te", "Se", "Pt", "Te", "Se", "Pt", "Te", "Se", "Pt", "Te", "Se", "Pt", "Te", "Se", "Pt", "Te", "Se", "Pt", "Te", "Se", "Pt", "Te", "Se", "Pt", "Te", "Se", "Pt", "Te", "Se", "Pt", "Te", "Se", "Pt", "Te", "S", "Mo", "S", "S", "Mo", "S", "S", "Mo", "S", "S", "W", "S", "S", "Mo", "S", "S", "Mo", "S", "S", "Mo", "S", "S", "W", "S", "S", "Mo", "S", "S", "Mo", "S", "S", "Mo", "S", "S", "W", "S", "S", "Mo", "S", "S", "Mo", "S", "S", "Mo", "S", "S", "W", "S", "S", "Mo", "S", "S", "Mo", "S", "S", "Mo", "S", "S", "W", "S", "S", "Mo", "S", "S", "Mo", "S", "S", "Mo", "S", "S", "W", "S", "S", "Mo", "S", "S", "Mo", "S", "S", "Mo", "S", "S", "W", "S"], "cell": [[16.752864, 0.0, 0.0], [8.376432, 14.508404, 0.0], [0.0, 0.0, 23.453736]], "positions": [[14.989084, 4.0729, 7.001388], [17.193788, 3.818999, 8.306786], [16.312344, 5.85615, 9.721016], [11.462949, 2.545355, 7.000308], [13.665741, 2.290799, 8.306362], [12.786429, 4.324855, 9.720926], [7.934632, 1.018634, 7.001263], [10.139932, 0.763739, 8.304658], [9.256445, 2.795862, 9.718652], [18.95758, 9.4185, 7.001251], [21.16129, 9.162654, 8.30738], [20.282713, 11.195996, 9.719324], [15.430455, 7.890224, 7.00151], [17.635242, 7.635374, 8.306648], [16.749682, 9.670072, 9.711979], [11.903423, 6.362867, 7.001446], [14.107463, 6.108962, 8.308502], [13.223416, 8.145044, 9.72141], [8.376516, 4.836027, 7.001788], [10.581255, 4.58145, 8.307462], [9.702818, 6.617028, 9.712594], [4.849063, 3.30837, 7.001211], [7.053939, 3.053406, 8.30833], [6.165902, 5.093026, 9.7166], [1.32173, 1.781657, 7.00166], [3.527591, 1.527317, 8.30784], [2.648696, 3.564409, 9.719166], [14.548759, 0.25324, 7.001245], [-0.000298, -0.000552, 8.30918], [15.870722, 2.041128, 9.713513], [19.397176, 13.235616, 7.000563], [21.602193, 12.980937, 8.306828], [12.342183, 0.510003, 9.720888], [15.870759, 11.707907, 7.001511], [18.075312, 11.454505, 8.308226], [17.198465, 13.494845, 9.717582], [12.343929, 10.18055, 7.0], [14.547329, 9.925884, 8.307256], [13.664842, 11.965668, 9.719665], [8.816737, 8.654402, 7.001266], [11.022339, 8.399856, 8.305958], [10.142007, 10.436467, 9.721407], [5.290979, 7.126623, 7.000778], [7.493485, 6.872438, 8.307975], [6.614515, 8.912444, 9.71949], [18.515918, 5.600107, 7.000037], [3.967523, 5.34549, 8.304597], [19.838763, 7.378153, 9.721538], [12.786053, 13.999493, 7.001199], [14.989391, 13.745307, 8.30801], [5.73101, 1.272072, 9.721974], [9.258426, 12.473242, 7.001068], [11.462624, 12.217232, 8.305016], [10.582649, 14.24747, 9.715886], [22.483987, 10.944383, 7.00154], [7.93574, 10.69023, 8.307377], [23.801116, 12.725542, 9.718927], [20.053637, 8.804861, 16.449944], [5.093391, 4.318589, 14.889041], [20.053846, 8.808475, 13.327402], [3.90018, 5.696937, 16.450353], [4.495797, 7.418276, 14.888726], [3.901194, 5.69554, 13.32227], [17.06475, 9.840243, 16.453396], [18.863171, 5.353282, 14.8882], [17.067659, 9.842369, 13.34103], [17.662251, 6.73551, 16.450053], [18.260968, 8.460637, 14.891858], [17.663458, 6.737655, 13.325824], [14.068174, 10.879153, 16.451101], [15.862977, 6.391364, 14.888589], [14.07166, 10.874436, 13.330225], [14.668807, 7.769801, 16.451545], [15.266756, 9.490814, 14.892836], [14.672284, 7.769187, 13.324837], [11.081122, 11.912241, 16.448779], [12.880486, 7.425801, 14.888296], [11.082245, 11.914589, 13.325017], [11.68031, 8.80773, 16.44924], [12.27639, 10.532748, 14.887967], [11.677826, 8.807424, 13.32528], [15.264626, 4.659617, 16.449381], [0.307455, 0.173508, 14.895175], [15.263273, 4.657266, 13.326107], [15.866675, 1.550812, 16.453736], [16.461276, 3.273262, 14.892054], [15.866791, 1.546338, 13.338052], [12.278857, 5.696002, 16.450083], [14.076193, 1.205655, 14.891138], [12.277088, 5.698929, 13.326729], [12.875566, 2.590417, 16.449672], [13.472181, 4.315728, 14.888336], [12.876578, 2.589282, 13.325049], [9.281523, 6.733157, 16.453344], [11.076532, 2.247435, 14.888542], [9.278086, 6.733706, 13.340491], [9.883626, 3.625698, 16.452763], [10.480281, 5.348379, 14.893171], [9.886407, 3.630282, 13.330569], [6.292973, 7.768516, 16.451087], [8.095523, 3.278935, 14.891494], [6.29255, 7.763952, 13.330574], [6.891927, 4.661972, 16.451345], [7.488687, 6.38709, 14.894393], [6.896568, 4.659092, 13.334839], [10.478136, 0.516025, 16.449338], [20.649435, 10.538587, 14.889313], [10.476252, 0.516185, 13.324101], [19.456156, 11.914815, 16.451761], [20.052224, 13.637888, 14.888921], [19.451926, 11.917486, 13.330099], [7.492606, 1.548879, 16.44928], [17.665763, 11.571269, 14.894678], [7.493553, 1.548894, 13.325182], [16.464925, 12.953952, 16.451399], [8.68618, 0.169519, 14.888943], [16.460948, 12.950266, 13.333369], [4.497079, 2.587656, 16.449886], [14.664338, 12.609477, 14.890767], [4.496184, 2.588181, 13.324726], [13.472491, 13.987968, 16.451277], [5.693517, 1.201113, 14.88795], [13.472173, 13.988081, 13.32291], [18.260773, 3.62443, 16.450862], [11.683313, 13.644287, 14.889658], [18.255878, 3.623816, 13.330387], [2.105435, 0.519053, 16.452378], [2.703213, 2.245238, 14.891198], [2.103909, 0.523891, 13.335949], [8.087039, 12.949996, 16.451312], [9.878771, 8.465379, 14.891219], [8.091241, 12.951843, 13.33129], [8.686386, 9.842356, 16.451342], [9.283849, 11.563596, 14.888825], [8.683776, 9.840833, 13.3244], [21.851169, 13.984658, 16.450281], [6.895601, 9.497705, 14.88909], [21.854048, 13.982217, 13.32681], [22.448224, 10.882093, 16.44996], [23.048104, 12.604785, 14.889487], [22.448635, 10.882144, 13.323306]]}}, "run_times": ["r²SCAN+rVV10 relaxation of a free sheet in VASP, on 8×8 k-points (3 atoms): 278 s on 16 vCPUs (AMD EPYC).", "r²SCAN and HSE06 bands of a free sheet in VASP, on 12×12 k-points (3 atoms): 87 s on 16 vCPUs (Intel Xeon).", "r²SCAN bands of a free sheet with spin–orbit coupling in VASP, on 24×24 k-points (3 atoms): 518 s on 16 vCPUs (AMD EPYC).", "r²SCAN+rVV10 relaxation of a free sheet in VASP, on 5×5 k-points (12 atoms): 1,232 s on 16 vCPUs (AMD EPYC).", "r²SCAN and HSE06 bands of a free sheet in VASP, on 6×6 k-points (12 atoms): 206 s on 60 vCPUs (Intel Xeon).", "r²SCAN bands of a free sheet with spin–orbit coupling in VASP, on 6×6 k-points (12 atoms): 203 s on 60 vCPUs (Intel Xeon).", "r²SCAN+rVV10 search for the stack's spacing in VASP, on 2×2 k-points (141 atoms): 10,730 s on 60 vCPUs (AMD EPYC).", "r²SCAN+rVV10 relaxation of the stack in VASP, on 2×2 k-points (141 atoms): 4,434 s on 60 vCPUs (Intel Xeon).", "r²SCAN+rVV10 energy and dipole of the stack in VASP, on 2×2 k-points (141 atoms): 4,287 s on 60 vCPUs (Intel Xeon).", "r²SCAN+rVV10 energy and dipole of the stack's lower sheet in VASP, on 2×2 k-points (57 atoms): 607 s on 60 vCPUs (Intel Xeon).", "r²SCAN+rVV10 energy and dipole of the stack's upper sheet in VASP, on 2×2 k-points (84 atoms): 3,406 s on 60 vCPUs (Intel Xeon)."]}